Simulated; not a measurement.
{"formula": "Ba2RhIrN2", "space_group": "Pmmm", "property": "optical response and colour of a metal", "method": {"name": "r²SCAN", "program": "dft", "known_error": "In our tests on 21 metals, its reflectance near 633 nm missed the measured one by 4 percentage points in the median, but by 19 to 28 in copper, TiN and AuAl₂, and in an earlier test by 38 in VN."}, "notes": ["The spectrum is that of independent particles, without local fields or spin–orbit coupling. The free electrons' damping isn't calculated, but taken as 0.1 eV. The transitions between bands are smeared by 0.1 eV, and their lifetimes, which would smooth peaks and dips, are left out.", "The lowest plasmon is taken as the first energy at which ε₁ rises through zero with an ε₂ under 2, or under 5 if that zero is sharp. The strongest peak of energy loss can lie far higher. Over 8 eV ε₁ often grazes zero, so the plasmon can be many eV wide, and another zero could have counted. Its energy hasn't been tested against measurement."], "caution": "The crystal's structure or ground state is in some doubt; see the notes after the results.", "structure": {"cell": {"a": 3.768, "b": 3.81, "c": 8.635}, "sites": [["Ba", "2q", 0, 0, 0.2473], ["Rh", "1f", 0.5, 0.5, 0], ["Ir", "1h", 0.5, 0.5, 0.5], ["N", "1b", 0.5, 0, 0], ["N", "1g", 0, 0.5, 0.5]], "relaxed_in": "r²SCAN", "starting_structure": "a calculated one from the Open Quantum Materials Database"}, "values": {"unscreened_plasma_energy_of_free_electrons_eV": 5.01, "least_unscreened_plasma_energy_over_polarisations_eV": 1.32, "polarisation_of_plasmon_and_onset": "along a", "lowest_plasmon_eV": 11.21, "interband_onset_eV": null, "reflectance_percent": {"450 nm": 34, "550 nm": 38, "633 nm": 47, "650 nm": 50}, "permittivity_at_633_nm": {"ε1": -0.31, "ε2": 4.5}, "dip_in_reflectance": {"wavelength_nm": 470, "reflectance_percent": 33}, "interband_ε2": {"0.5 eV": 15, "0.75 eV": 8.0, "1 eV": 6.5, "1.25 eV": 7.4, "1.5 eV": 8.0, "2 eV": 4.2, "3 eV": 7.1, "5 eV": 3.8}, "plasmonic_quality_−ε1/ε2_at_633_nm": 0.07, "colour_CIELAB": {"L*": 69, "a*": 4, "b*": 5, "C*": 7}, "sunlight_absorbed_by_an_opaque_piece_percent": 47, "daylight_through_a_10_nm_film_percent": 52, "width_of_hyperbolic_range_eV": 1.28, "absorption_of_a_small_sphere_in_water_um2_per_um3": {"400 to 700 nm": 28, "700 to 1350 nm": 6.1}, "mean_interband_ε2_from_800_to_2500_nm": 8.1}, "ground_state": {"method": "r²SCAN", "program": "dft", "energy_above_hull_meV_per_atom": 61, "magnetic_order": "none"}, "notes_on_the_results": {"notes": ["A reflectance is a flat surface's at normal incidence, and the colour is that of its mirror reflection in daylight. They and ε are means over polarisations. The film is free-standing, and the sunlight is AM1.5G. The sphere is far smaller than the wavelength, and a value for a range is a mean over photon energy. The dip is the lowest clear local minimum from 390 to 750 nm, and its place is only rough.", "The crystal is so anisotropic that the film is calculated from the whole tensor of ε, and not from its mean. The film's value is the daylight that passes through flat grains which are much wider than the wavelength, averaged over all their orientations, for unpolarised light that falls face on. A single crystal 10 nm thick would pass 45 to 58%, depending on its orientation. A film whose grains are far smaller than its thickness would pass 52%, by Bruggeman's effective medium. We haven't tested either model of the grains against a measured film, and grains of a size between them can give a value outside both.", "The free electrons' plasma energy is 5.01 eV (6.3 along a, 5.8 along b and 1.3 along c). The plasmon is given for light polarised along a, where the crystal conducts best. That polarisation's ε₁ first rises through zero at 3.83 eV, but with an ε₂ of 3.7 that is too damped to count as a plasmon. With such a loss a zero counts only if its width is under a fifth of its energy, and this one's width is 3.40 eV. The lowest zero that is sharp, or has little loss, is the plasmon at 11.21 eV.", "Up to 8 eV, the mean ε₂ of the transitions between bands has a local peak of 7.8 at 2.8 eV. For light polarised along a, the ε₂ of the transitions between bands is already over 1 at 0.3 eV, the lowest energy that is looked at, so no onset is given. A clear window, in which it stays under 1 just above the plasmon, is looked for only where the plasmon lies under 5 eV.", "At 633 nm, by axis, ε is −3.8 + 4.4i along a, −5.1 + 5.1i along b and 7.9 + 3.9i along c. Depending on the polarisation, it reflects 54% along a, 60% along b and 26% along c, a contrast of 34 points.", "Between 0.5 and 5 eV, a small sphere of it in water absorbs with its most prominent peak at 2.08 eV, where its cross-section for each volume is 31 μm² per μm³ and ε is −4.1 + 4.4i for the polarisation that absorbs most. By 5 eV that cross-section has risen further, to 54. The sphere's plasmon needs ε₁ near −3.5 and a small ε₂.", "From 0.67 eV to 1.95 eV the crystal is hyperbolic: ε₁ is negative for one polarisation and positive for another, and in both larger in size than ε₂. The loss matters least at 1.00 eV, where ε is −35 + 11i along a, −27 + 13i along b and 9.5 + 3.0i along c. Its lower end is set by the positive ε₁, and just beyond it ε is 4.3 + 4.6i along c. Its upper end is set by the negative ε₁, and just beyond it ε is −5.0 + 5.1i along b.", "The remaining notes are on the crystal's structure and ground state.", "The crystal lies 61 meV per atom above another structure of this formula, one from our own calculations in space group I4/mmm."]}, "run_times": {"this_property": ["r²SCAN single point with independent-particle optics (6 atoms, 486 k-points, 90 bands, k·p interpolation between the k-points): 80 s on 4 vCPUs (AMD EPYC)."]}}